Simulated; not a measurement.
{"formula": "CaAl2TiO6", "space_group": "C2/c", "property": "electric field gradients and quadrupole couplings", "method": {"name": "r²SCAN", "program": "dft", "known_error": "In our tests on 74 crystals, 83 quadrupole couplings of various elements lay typically 10% from the measured ones, and within 25% four times in five, though small ones can be far off."}, "notes": ["The gradients are for atoms at rest. Vzz is the tensor's principal value of largest size. A coupling is the size of eQVzz/h, for the isotope's tabulated quadrupole moment Q (Stone, IAEA, INDC(NDS)-0833, 2021). A site's number counts its element's sites in the structure's order.", "The remaining notes are on the crystal's structure and ground state.", "In a wide-gap oxide of Ti, V, Nb, Ta, Mo or W, the gap in r²SCAN is typically 0 to 15% below the measured edge of absorption, by our tests."], "structure": {"cell": {"a": 8.692, "b": 10.685, "c": 5.974, "beta": 115.89}, "sites": [["Ca", "4e", 0, 0.1068, 0.25], ["Al", "8f", 0.1294, 0.4266, 0.1718], ["Ti", "4e", 0, 0.8047, 0.25], ["O", "8f", 0.099, 0.267, 0.0576], ["O", "8f", 0.1193, 0.45, 0.4632], ["O", "8f", 0.1326, 0.0817, 0.6887]], "relaxed_in": "r²SCAN", "starting_structure": "a calculated one from the Alexandria database"}, "values": {"sites": {"Ca": {"Vzz_1e21_V_per_m2": 3.74, "asymmetry": 0.49, "isotope": "43Ca", "quadrupole_coupling_size_MHz": 3.69, "highest_NQR_line_MHz": 0.772}, "Al": {"Vzz_1e21_V_per_m2": -1.1, "asymmetry": 0.34, "Vzz_axis": "at 30° to its shortest bond (to O)", "isotope": "27Al", "quadrupole_coupling_size_MHz": 3.89, "highest_NQR_line_MHz": 1.14}, "Ti": {"Vzz_1e21_V_per_m2": -8.93, "asymmetry": 0.39, "isotope": "49Ti", "quadrupole_coupling_size_MHz": 53.4, "highest_NQR_line_MHz": 11.3}, "O1": {"Vzz_1e21_V_per_m2": -2.56, "asymmetry": 0.39, "isotope": "17O", "quadrupole_coupling_size_MHz": 1.58, "highest_NQR_line_MHz": 0.462}, "O2": {"Vzz_1e21_V_per_m2": 3.06, "asymmetry": 0.46, "isotope": "17O", "quadrupole_coupling_size_MHz": 1.89, "highest_NQR_line_MHz": 0.547}, "O3": {"Vzz_1e21_V_per_m2": 1.9, "asymmetry": 0.65, "isotope": "17O", "quadrupole_coupling_size_MHz": 1.18, "highest_NQR_line_MHz": 0.33}}}, "ground_state": {"method": "r²SCAN", "program": "dft", "energy_above_hull_meV_per_atom": 93, "magnetic_order": "none"}, "notes_on_the_results": {"notes": ["By Löwdin's projections, Al's p orbital along the axis of Vzz holds 0.41 electrons, and the two across it 0.42 each on average. These counts move charge from anions to cations, so they compare only between sites with like neighbours, and to about 0.03 electron. In our tests an imbalance of under 0.2 electron followed the gradient poorly."]}, "run_times": {"this_property": ["r²SCAN single point with electric field gradients (20 atoms, 175 k-points): 8 s on 16 vCPUs (AMD EPYC).", "r²SCAN single point (20 atoms, 175 k-points): 13 s on 16 vCPUs (AMD EPYC).", "Together these used 5.6 vCPU-minutes."]}}